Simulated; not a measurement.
{"formula": "Sr2Rh4PdSb3", "space_group": "P-4m2", "property": "plasma frequency and Fermi velocity", "method": {"name": "r²SCAN", "program": "The DFT code and BoltzTraP2 26.3.1", "known_error": "In our tests on 28 metals, its plasma frequencies missed the measured ones by 13% in the median and were mostly too high, most of all in the magnets Fe and FeSn, at 1.7 and 2.6 times the measured."}, "notes": ["BoltzTraP2 interpolated the bands from 252 irreducible k-points. The sums over the Fermi surface are at 300 K, without spin–orbit coupling. The plasma frequency is Drude's, unscreened. All electrons are taken to have one mean free path λ, which isn't calculated. Correlations that make electrons heavier are left out."], "values": {"plasma_frequency_eV": 2.94, "rms_fermi_velocity_1e5_m_per_s": 2.98, "resistivity_times_mean_free_path_1e-16_ohm_m2": 18.1, "lowest_plasma_frequency_eV": 2.38, "highest_plasma_frequency_eV": 3.19, "resistivity_times_mean_free_path_along_best_axis_1e-16_ohm_m2": 15.4, "resistivity_times_mean_free_path_along_worst_axis_1e-16_ohm_m2": 27.4}, "structure": {"cell": {"a": 4.415, "c": 10.883}, "sites": [["Sr", "2g", 0, 0.5, 0.2588], ["Rh", "1a", 0, 0, 0], ["Rh", "1b", 0.5, 0.5, 0], ["Rh", "2g", 0, 0.5, 0.6321], ["Pd", "1c", 0.5, 0.5, 0.5], ["Sb", "1d", 0, 0, 0.5], ["Sb", "2g", 0, 0.5, 0.8681]], "relaxed_in": "r²SCAN", "starting_structure": "a calculated one from the Alexandria database"}, "ground_state": {"method": "r²SCAN", "program": "dft", "energy_above_hull_meV_per_atom": 16, "magnetic_order": "none"}, "notes_on_the_results": {"notes": ["The plasma frequency is 3.19 eV in the ab plane and 2.38 along c, with a root mean square of 2.94. On their own k-mesh, these sums have 0.79 states per eV and atom at the Fermi level.", "The resistivity times λ is 15.4 × 10⁻¹⁶ Ω m² in the ab plane and 27.4 along c, with a harmonic mean of 18.1."]}, "run_times": {"this_property": ["r²SCAN single point with band energies (10 atoms, 200 k-points, bands at 50 k-points): 28 s on 4 vCPUs (AMD EPYC).", "r²SCAN single point with band energies, 4 runs (10 atoms, 200 k-points): from 15 s (bands at 105 k-points) to 37 s (bands at 320 k-points) on 16 vCPUs (AMD EPYC), summing to 2.0 min.", "BoltzTraP2, band interpolation and Boltzmann transport, 3 runs (10 atoms, 8 bands): from 3 s (50 irreducible k-points) to 4 s (252 irreducible k-points) on 4 vCPUs (Intel Xeon), summing to 10 s.", "Together these used 34 vCPU-minutes."]}}